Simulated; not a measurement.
{"formula": "LaFeHf2N4", "space_group": "Cmcm", "property": "relaxed structure and formation energy", "method": {"name": "r²SCAN", "program": "dft", "known_error": "On magnetic metals in our tests, it missed measured formation enthalpies by 0.08 eV per atom and volumes by 2% on average. Its competing phases and elements may have used any of our builds. Put on one zero, their energies agreed within 0.13 meV per atom in nine of ten, but about one magnetic run in fifty ended in another state."}, "notes": ["A learned potential took the relaxation's first steps, and DFT finished it. No distortion of lower symmetry was looked for, except any that an order of spins or orbitals brings, so the crystal may be unstable against one.", "The values with spin–orbit coupling rest on a further run, with no atom moved and the spins started along c. All the others leave it out.", "The hull is built from a list of measured and predicted phases of these elements, in the same method. Most of those were relaxed by a learned potential and then loosely by DFT, which in a few left the potential's cell as it was.", "In our tests the cohesive energies of 22 transition metals missed by 0.4 eV per atom on average, and a compound carries its elements' errors in proportion.", "A label such as N1 counts that element's sites, in the structure's order.", "Our list of phases has no other structure of this formula, so none was compared.", "r²SCAN can give a metal moments that are too large, or that the real one lacks, and can choose the wrong order.", "r²SCAN puts the magnetic metals Cr, Fe and Co too low in energy beside many of their compounds, so this crystal's energy above the hull may be too high."], "caution": "Some of these results are doubtful; see the notes after them.", "values": {"formation_energy_eV_per_atom": -1.504, "energy_above_hull_meV_per_atom": 85, "cohesive_energy_eV_per_atom": 6.56, "band_gap_eV": 0.0, "states_at_fermi_level_per_eV_per_atom": 0.18, "unenhanced_sommerfeld_coefficient_mJ_per_K2_per_mol_of_atoms": 0.42, "density_g_per_cm3": 9.96, "volume_Å3_per_atom": 12.67, "magnetic_order": "antiferromagnetic", "kind_of_order_is_decided_in_this_method": true, "net_moment_μB_per_formula_unit": 0.0, "formation_energy_with_spin_orbit_eV_per_atom": -1.501, "band_gap_with_spin_orbit_eV": 0.0, "states_at_fermi_level_with_spin_orbit_per_eV_per_atom": 0.18, "dimensions_of_bonding": 3, "is_polar": false, "nearest_neighbours_Å": {"Fe–N": 1.95, "Hf–N": 2.13, "La–N": 2.46}, "neighbours": {"La": "8 N (2 at 2.46, 4 at 2.73 and 2 at 3.01 Å), 3 Fe (1 at 2.89 and 2 at 3.10 Å), 2 La at 3.29 Å and 10 Hf (2 at 3.65, 4 at 3.77 and 4 at 3.79 Å)", "Fe": "4 N (2 at 1.95 and 2 at 1.96 Å), 4 Hf at 2.76 Å and 3 La (1 at 2.89 and 2 at 3.10 Å) [FeN₄ tetrahedron]", "Hf": "6 N at 2.13 to 2.34 Å, 2 Fe at 2.76 Å, 5 Hf (1 at 3.19, 2 at 3.26 and 2 at 3.29 Å) and 5 La (1 at 3.65, 2 at 3.77 and 2 at 3.79 Å) [HfN₆ octahedron, angles 84 to 98°]", "N1": "4 Hf at 2.29 Å and 2 La at 3.01 Å", "N2": "2 Fe at 1.96 Å (114° apart), 2 Hf at 2.34 Å and 2 La at 2.46 Å", "N3": "1 Fe at 1.95 Å, 3 Hf (1 at 2.13 and 2 at 2.26 Å) and 2 La at 2.73 Å"}, "shortest_distances_of_other_pairs_Å": {"Fe–Fe": 3.29}, "lowest_mixture_of_other_formulas": [{"formula": "LaHf3N5", "space_group": "Cmcm", "share_of_atoms": 0.75, "formation_energy_eV_per_atom": -1.892, "structure_is_from": "our own calculations"}, {"formula": "LaFeN2", "space_group": "P3_121", "share_of_atoms": 0.167, "formation_energy_eV_per_atom": -1.015, "structure_is_from": "Alexandria"}, {"formula": "Fe", "share_of_atoms": 0.083}], "energy_above_that_mixture_meV_per_atom": 85}, "structure": {"cell": {"a": 3.288, "b": 11.053, "c": 11.155}, "sites": [["La", "4c", 0, 0.1021, 0.25], ["Fe", "4c", 0, 0.8403, 0.25], ["Hf", "8f", 0, 0.3659, 0.0526], ["N", "4a", 0, 0, 0], ["N", "4c", 0, 0.4366, 0.25], ["N", "8f", 0, 0.2624, 0.6081]], "relaxed_in": "r²SCAN", "before_relaxation": {"source": "a calculated one from the Alexandria database", "space_group": "Cmcm", "cell": {"a": 3.265, "b": 11.111, "c": 11.132}, "sites": [["La", "4c", 0, 0.1013, 0.25], ["Fe", "4c", 0, 0.8381, 0.25], ["Hf", "8f", 0, 0.3668, 0.0511], ["N", "4a", 0, 0, 0], ["N", "4c", 0, 0.4313, 0.25], ["N", "8f", 0, 0.2641, 0.6102]]}}, "notes_on_the_results": {"notes": ["The states at the Fermi level are averaged over about 0.1 eV. Its bands overlap so little that this average may be what gives it most of them, so they and the Sommerfeld coefficient are only rough.", "Through its 8 N, La shares faces with 2 La, edges with 3 Fe and 10 Hf, and corners with 2 La, 2 Fe and 4 Hf. Through its 4 N, Fe shares edges with 3 La and 4 Hf, and corners with 2 La, 2 Fe (Fe–N–Fe 114°) and 2 Hf. Through its 6 N, Hf shares edges with 5 La, 2 Fe and 5 Hf, and corners with 2 La, 1 Fe and 3 Hf (Hf–N–Hf 141 to 180°).", "The formation energy is relative to double hcp La, ferromagnetic bcc Fe, hcp Hf and N₂ molecules.", "In its magnetic order, a distortion strains the crystal by up to 0.2% and shifts atoms by up to 0.02 Å, which is averaged out in the structure that is given.", "It has no gap, as the valence and conduction bands overlap, by at least 0.14 eV.", "With spin–orbit coupling it has no gap, as the valence and conduction bands overlap by at least 0.13 eV. Without it there is none, as they overlap by at least 0.14 eV. The two overlaps come from different k-points, so a change in them needn't all be the coupling's.", "Its bands, in r²SCAN, touch or overlap only slightly, and that functional can close a real gap."]}, "run_times": {"relaxation_and_ground_state": ["The learned potential PET-OMat, first guess at the structure, which DFT may not use (16 atoms): 8 s on 4 vCPUs (Intel Xeon).", "r²SCAN single point, 2 runs (16 atoms): 63 s (48 k-points, spin-polarised) and 68 s (240 k-points, light settings) on 4 vCPUs (Intel Xeon).", "r²SCAN single point, 21 runs (spin-polarised): from 10 s (16 atoms, 240 k-points, light settings) to 2.3 min (64 atoms, 72 k-points, light settings) on 16 vCPUs (AMD EPYC), summing to 18 min.", "r²SCAN relaxation, 4 runs (spin-polarised): from 33 s (16 atoms, 192 k-points, 7 steps) to 85 s (32 atoms, 100 k-points, 6 steps) on 16 vCPUs (AMD EPYC), summing to 4.1 min.", "r²SCAN single point with band energies, 3 runs (32 atoms, 320 k-points, spin-polarised): from 82 s (bands at 10 k-points) to 2.2 min (bands at 193 k-points) on 16 vCPUs (AMD EPYC), summing to 5.1 min.", "r²SCAN single point with density of states (32 atoms, 48 k-points, 384-point k-mesh for the density of states, spin-polarised): 65 s on 16 vCPUs (AMD EPYC).", "r²SCAN+SOC single point with density of states (32 atoms, 48 k-points, 384-point k-mesh for the density of states): 2.6 min on 16 vCPUs (AMD EPYC).", "r²SCAN+SOC single point with band energies (32 atoms, 48 k-points, bands at 16 k-points): 2.0 min on 16 vCPUs (AMD EPYC).", "Together these used 9.0 vCPU-hours."]}}